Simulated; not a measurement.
{"material": "amorphous Ge₄₅Te₅₅", "nominal_atomic_percent": {"Ge": 45.0, "Te": 55.0}, "how_its_cells_were_made": "A learned potential (a NEP) cooled 6 melts of about 100 atoms (starting temperature 1200 K) at 0.7 to 6.3 K/ps, under 0.3 GPa, and another, PET-MAD, annealed them. VASP, in r²SCAN+rVV10 without spin, then relaxed each glass's atoms and volume at 0 K. The melts were cooled under a load, which was chosen to bring six trial glasses near their measured densities. So fast a quench leaves more disorder than a real glass has, and the composition may really crystallise or unmix.", "cells": 6, "density": {"method": "The volume that VASP's r²SCAN+rVV10 gave after the learned potential's quench.", "known_error": "It was about 4% under the measured density in 32 chalcogenide glasses and films.", "g_per_cm3": 5.54}, "thermal_conductivity": {"method": "Calculated by the harmonic theory of Allen and Feldman, in r²SCAN+rVV10 without spin, by our plane-wave PAW DFT code. That relaxed each cell's atoms again at its volume, to 0.003 eV/Å, and found its force constants by perturbation theory, at 300 eV and Γ. They were interpolated to 4×4×4 wavevectors. The long-ranged forces of the Born charges are left out in every cell, where the filled and empty levels at that k-point, which may be a defect's, lie within 0.5 eV, and the levels there are smeared by 0.05 eV. A mode's diffusivity sums its couplings to the others by the heat flux, and we gave that sum's delta function a Gaussian's standard deviation of 0.3 to 0.31 meV, which is four spacings of the lower half of the modes. The modes have Bose–Einstein statistics, and the structure is frozen at every temperature. Anharmonicity, the long free paths of sound waves, any electrons' heat and a film's interfaces are left out.", "known_error": "It usually reads low, and it failed its check on changes. For about 35 chalcogenide glasses and films at room temperature, it gave a median of about 0.75 of the measured value, and 0.6 to 1.15 for eight in ten. Most bulk selenides read about 0.7, as did Ge₂Sb₂Te₅, the best-measured film, while one laboratory's films and two Te-rich glasses mostly read high. It followed the changes among bulk Ge–Ga–Se glasses, but among like tellurides it did worse than assuming none. Other temperatures are unchecked, and many such glasses soften or crystallise below 600 K.", "numerical_tests": "In tests on about ten chalcogenide cells, another k-point moved the value at 300 K by up to 4%, and the recommended 500 eV by about 1% at most. Leaving out the Born charges' forces lowered it by 2 to 6%. VASP's force constants, with our own sum, gave 7% more in one cell. Twice the atoms moved GeSe₂'s by −1 ± 3%.", "cautions": ["Some of these results are doubtful; see the notes after them."], "at_300_k_w_per_m_k": 0.171, "its_standard_error_over_the_cells": 0.003, "by_cell_at_300_k_w_per_m_k": {"1": 0.167, "2": 0.175, "3": 0.175, "4": 0.163, "5": 0.162, "6": 0.183}, "thermal_diffusivity_at_300_k_mm2_per_s": 0.131, "by_temperature_w_per_m_k": {"100 K": 0.159, "150 K": 0.166, "200 K": 0.169, "250 K": 0.17, "300 K": 0.171, "400 K": 0.171, "500 K": 0.172, "600 K": 0.172}, "notes_on_the_results": {"cautions": ["In cell 6, some interpolated modes away from Γ are imaginary, and are left out.", "In cell 6, halving or doubling the Gaussian changes the value at 100 K by 11%."]}}, "minimum_thermal_conductivity": {"method": "Cahill and Pohl's formula, for comparison, with the speeds of sound from Voigt's averages of VASP's r²SCAN+rVV10 elastic constants. For those a learned potential proposed how the ions follow a strain.", "known_error": "It reads high. For about 35 chalcogenides, the value at 300 K was a median 1.3 times the measured one, and 1.1 to 2.1 for eight in ten. Such cells' Young's moduli average about 14% under the measured ones, so the speeds are probably a little low.", "longitudinal_and_transverse_speeds_km_per_s": [2.54, 1.39], "at_300_k_w_per_m_k": 0.3, "at_high_temperature_w_per_m_k": 0.3}, "thermodynamics": {"method": "Our harmonic sums over the same r²SCAN+rVV10 modes of our DFT code, at constant volume.", "known_error": "They weren't checked against measurements. They leave out anharmonicity, expansion, the glass transition and the configurational entropy.", "heat_capacity_j_per_g_k": {"100 K": 0.192, "150 K": 0.217, "200 K": 0.227, "250 K": 0.232, "300 K": 0.235, "400 K": 0.238, "500 K": 0.24, "600 K": 0.241}, "vibrational_entropy_at_300_k_j_per_k_and_mole_of_atoms": 46.2, "zero_point_energy_mev_per_atom": 20.4}, "vibrations": {"method": "Our sums over the same harmonic r²SCAN+rVV10 modes and Allen–Feldman diffusivities of our DFT code, with the cells pooled. A participation ratio is 1 where all atoms share a mode's energy equally.", "known_error": "They weren't checked against measurements. In four cells of various glasses, VASP's wavenumbers agreed within about 5 cm⁻¹ (root mean square). So small a cell describes the lowest band poorly, and overstates a localised mode's participation ratio.", "columns": ["per cent of the modes", "their mean diffusivity in mm²/s", "per cent of the conductivity at 300 K", "their mean participation ratio at Γ"], "by_wavenumber_per_cm": {"0 to 20": [2.1, 0.608, 10.3, 0.36], "20 to 40": [9.8, 0.313, 24.1, 0.46], "40 to 60": [14.8, 0.222, 25.8, 0.49], "60 to 80": [15.2, 0.163, 19.3, 0.48], "80 to 100": [10.4, 0.106, 8.5, 0.37], "100 to 120": [6.6, 0.059, 3.0, 0.23], "120 to 140": [7.6, 0.051, 3.0, 0.22], "140 to 160": [8.1, 0.038, 2.4, 0.2], "160 to 180": [8.4, 0.032, 2.0, 0.17], "180 to 200": [6.6, 0.02, 1.0, 0.12], "200 to 220": [5.1, 0.012, 0.5, 0.07], "220 to 240": [3.8, 0.007, 0.2, 0.05], "240 to 260": [1.1, 0.003, 0.0, 0.04], "260 to 280": [0.3, 0.0, 0.0, 0.03]}}, "notes_on_the_results": {"remarks": ["4 of the 6 melts showed Bragg peaks at first, and ended amorphous only when cooled again, faster."]}, "run_times": ["r²SCAN+rVV10 relaxation, perturbation theory and Allen–Feldman sums in our DFT code, 6 runs (100 atoms): 935 to 1,452 s each on 16 vCPUs (AMD EPYC)."]}